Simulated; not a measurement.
{"formula": "SrPbS2", "space_group": "P4/mmm", "property": "refractive index and optical absorption", "method": {"name": "r²SCAN+rVV10 by independent particles, moved to HSE06's gap, without excitons, local fields, phonons or spin–orbit coupling", "program": "dft", "known_error": "In our test on PbTe, whose gap spin–orbit coupling nearly closes, this method falsely made it a solar cell of 28% efficiency."}, "notes": ["If p, d or f levels of Pb form a band edge, spin–orbit coupling mixes them, which can shrink the spread between polarisations.", "The onsets share the error of HSE06's gap. In our tests on 56 compounds of Tl, Pb or Bi, HSE06 without spin–orbit coupling missed the measured gap by 0.5 eV on average, and was usually too wide.", "The remaining notes are on the crystal's structure and ground state.", "Without spin–orbit coupling, the gap in r²SCAN+rVV10 of a compound of Pb, Bi or Po can be far wider than the real one, as it is in PbTe and Bi₂Te₃.", "With spin–orbit coupling a gap in r²SCAN+rVV10 is usually too narrow, so it needn't be nearer the real one than the gap without."], "caution": "Some of these results are doubtful; see the notes after them.", "values": {"refractive_index_at_long_wavelengths": 2.93, "electronic_permittivity": 8.61, "refractive_index_at_589_nm": 3.53, "refractive_index_at_589_nm_by_polarisation": {"across c": 3.52, "along c": 3.55}, "birefringence_at_long_wavelengths": 0.027, "birefringence_at_589_nm": 0.025, "abbe_number": null, "onset_of_direct_absorption_at_1_per_μm_eV": 1.52, "onset_above_band_gap_eV": 0.18, "onset_of_direct_absorption_at_10_per_μm_eV": 2.31, "direct_absorption_at_589_nm_per_μm": 6.0, "efficiency_of_an_ideal_solar_cell_0.5_μm_thick_by_direct_absorption_percent": 27.8}, "structure": {"cell": {"a": 4.228, "c": 5.974}, "sites": [["Sr", "1a", 0, 0, 0], ["Pb", "1d", 0.5, 0.5, 0.5], ["S", "1b", 0, 0, 0.5], ["S", "1c", 0.5, 0.5, 0]], "relaxed_in": "r²SCAN+rVV10", "starting_structure": "a calculated one from the Open Quantum Materials Database"}, "ground_state": {"method": "r²SCAN+rVV10", "program": "dft", "energy_above_hull_meV_per_atom": 0, "magnetic_order": "none"}, "notes_on_the_results": {"notes": ["Spin–orbit coupling takes much of HSE06's gap, so this spectrum, which lacks it, may be far from the real one.", "Every transition is moved up by 0.21 eV, which makes the least direct gap 1.34 eV, as in HSE06. That is also its band gap.", "The transition across r²SCAN+rVV10's least direct gap, at R, is allowed: its Kane energy 2|p|²/m is 1.84 eV, as a mean over polarisations (2.8 across c and 0.00 along c).", "Some polarisation reaches 1 per μm at 1.43 eV, and at 1.81 eV all of them do, a spread of 0.39 eV. By axis, it is first reached at 1.43 eV across c and 1.81 eV along c.", "Up to 8 eV, the mean ε₂, smoothed by 0.1 eV, has a peak of 15 at 3.6 eV.", "Light of 589 nm lies above the direct gap, so the index there is the real part of a complex one, which we haven't tested and which can change fast with the wavelength. The mean index rises by 0.3469 from 656 to 486 nm, for an Abbe number of 7.3, which doesn't count, since the crystal absorbs at or near those wavelengths.", "Sunlight (AM1.5G) offers 35.1 mA/cm² above the band gap of 1.34 eV, of which a film 500 nm thick on a mirror, with no reflection at its front, absorbs 29.2. With only the radiative loss of a perfect absorber with that gap, a film's efficiency would be 27.8%.", "Spin–orbit coupling, which is left out, narrows the least direct gap by 0.73 eV, and may move the onsets by as much. The absorption at 589 nm could then be much stronger. A solar cell's efficiency could be far from this one.", "The remaining notes are on the crystal's structure and ground state.", "Learned potentials relaxed some other structures of this formula and put them higher, and DFT didn't calculate them, so one may still be lower."]}, "run_times": {"this_property": ["HSE06 single point with band energies (4 atoms, 245 k-points, bands at 5 k-points): 13 s on 16 vCPUs (Intel Xeon).", "r²SCAN+rVV10 single point with independent-particle optics (4 atoms, 150 k-points, 75-point k-mesh for the optics, 43 bands, k·p interpolation between the k-points): 21 s on 4 vCPUs (AMD EPYC).", "r²SCAN+rVV10 single point with independent-particle optics (4 atoms, 150 k-points, 1 k-point for the optics, 12 empty bands): 7 s on 4 vCPUs (AMD EPYC).", "Together these used 5.3 vCPU-minutes."]}}